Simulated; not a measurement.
{"formula": "Cd2GeSiAs4", "space_group": "I-4", "property": "surface energy and band edges", "of": {"face": "(1 0 3)", "terminations": ["half a plane of Ge, with As at 0.52 Å beneath it as cut", "half a plane of Ge, with As at 0.40 Å beneath it as cut"]}, "method": {"name": "r²SCAN+rVV10 on a slab", "program": "dft"}, "notes": ["The cut leaves half of one plane on each side, and a face that ends in a whole plane can have very different values.", "The cut breaks 4.8 Cd–As (2.63 to 2.64 Å), 3.2 Ge–As (2.44 Å) and 1.6 Si–As (2.36 Å) bonds per nm², for the two new faces together.", "The slab's two sides differ, so its energy and stress are their means, and any pair of numbers is in the order of the terminations.", "The slab is bare and stoichiometric. A learned potential (PET-OMat) chose its cut."], "caution": "Some of these results are doubtful; see the notes after them.", "values": {"mean_surface_energy_J_per_m2": null, "ionisation_energy_eV": null, "electron_affinity_eV": null}, "structure": {"cell": {"a": 5.927, "c": 11.061}, "sites": [["Cd", "2a", 0, 0, 0], ["Cd", "2c", 0, 0.5, 0.25], ["Ge", "2b", 0, 0, 0.5], ["Si", "2d", 0, 0.5, 0.75], ["As", "8g", 0.2158, 0.2557, 0.6278]], "relaxed_in": "r²SCAN+rVV10", "starting_structure": "a calculated one from the Open Quantum Materials Database", "slab": {"atoms": 96, "thickness_A": 18.8, "surface_cell": {"a": 10.88, "b": 11.85, "gamma": 74.2}}}, "ground_state": {"method": "r²SCAN+rVV10", "program": "dft", "energy_above_hull_meV_per_atom": 0, "magnetic_order": "none"}, "notes_on_the_results": {"notes": ["As cut, the slab has an electric field inside, from a polar cut or from charge that passes between its sides, and it wasn't relaxed. Another termination of this face needn't have one. Such a field tilts a slab's levels, and makes its energy depend on its thickness. So its figures are unreliable, and none is given as a value.", "The remaining notes are on the crystal's structure and ground state.", "At its size, the gap in r²SCAN+rVV10 is typically 20 to 40% too narrow, by our tests, and can be under half the real one."], "on_the_method": {"known_error": "None applies, since it gives no value."}}, "run_times": {"this_property": ["The learned potential PET-OMat, first guess at the structure, which DFT may not use (8 atoms): 14 s on 4 vCPUs (AMD EPYC).", "The learned potential PET-OMat, screening and relaxations of candidate slabs, 4 runs (at most 128 atoms): from 63 s (1 face) to 5.9 min (14 faces) on 16 vCPUs (AMD EPYC), summing to 9.6 min.", "r²SCAN+rVV10 single point, 31 runs: from 19 s (16 atoms, 105 k-points) to 5.2 min (96 atoms, 25 k-points, cell with vacuum) on 16 vCPUs, summing to 44 min.", "r²SCAN+rVV10 single point, 3 runs (8 atoms): from 23 s (225 k-points) to 34 s (175 k-points) on 4 vCPUs (AMD EPYC), summing to 88 s.", "r²SCAN+rVV10 relaxation in a fixed cell, 6 runs (cell with vacuum): from 52 s (24 atoms, 16 k-points, 7 steps) to 2.5 min (64 atoms, 8 k-points, 7 steps) on 16 vCPUs (AMD EPYC), summing to 10 min.", "r²SCAN+rVV10 single point with band energies, 3 runs (cell with vacuum): from 1.7 min (40 atoms, 25 k-points, bands at 20 k-points) to 6.7 min (64 atoms, 15 k-points, bands at 22 k-points) on 16 vCPUs (AMD EPYC), summing to 13 min.", "r²SCAN+rVV10 single point with band energies, 2 runs (8 atoms, bands at 1 k-point): 11 s (75 k-points) and 12 s (5×5×5 k-mesh) on 4 vCPUs (AMD EPYC).", "HSE06 single point with band energies (8 atoms, 75 k-points, bands at 2 k-points): 38 s on 16 vCPUs (AMD EPYC).", "HSE06 single point (24 atoms, 9 k-points, cell with vacuum): 7.2 min on 16 vCPUs (AMD EPYC).", "HSE06 single point, 2 runs (48 atoms, 6 k-points, cell with vacuum): 26 to 28 min each on 32 vCPUs (AMD EPYC).", "Together these used 51 vCPU-hours.", "These runs were for 8 cuts of its faces together."]}}